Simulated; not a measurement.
{"formula": "LaPd3Ga", "space_group": "Imma", "property": "orbital make-up of the electronic states", "method": {"name": "r²SCAN, with Löwdin's projections of the states", "program": "our DFT code", "known_error": "In our tests on 61 crystals, our DFT code and VASP agreed within 0.05 eV on a centre and 1 point on a share nine times in ten, but another choice of orbitals often changes a share by 10 to 60% of itself, and typically moves a centre by 0.1 eV, or by 0.3 for an early metal's d and 0.7 for a metal's p."}, "notes": ["Our DFT code projects the states on free atoms' orbitals, made orthogonal by Löwdin's method, and our own script averages over energy, so counts and shares are approximate.", "A shell's centre is the mean energy of the middle 80% of its filled states, over all its element's atoms, and its marks are the means around their 10% and 90% points. Its count includes its share of the bonds, so a formally empty shell has one too.", "Energies are from the Fermi level, and states are counted down to −12 eV, or −17 for La 5d, Ga 4s and Ga 4p. A shell may have gaps between its marks, so its centre is a mean and needn't be a level. Weight in a distant band can pull a mark far out, and the centre too.", "Densities of states are of both spins, and are converged to about 5%, except beside narrow peaks and in dips. Those at the Fermi level are averaged over about 0.1 eV, so beside a steep edge they take in its tail.", "The rest of the states lies in shells that aren't named, such as most elements' outer s, or in no orbital, as between the atoms. Most metals' empty p shells aren't projected on, so their neighbours' counts and shares take in part of that weight.", "The d shell of La is wide enough to take in part of the neighbours' states, so its weight in the filled states and at the Fermi level can be too high.", "The f shell of La is empty in the free atom, so its count is mixed in from other states, and its weight in the filled states and at the Fermi level depends much on the projection."], "structure": {"cell": {"a": 5.505, "b": 8.695, "c": 8.378}, "sites": [["La", "4e", 0, 0.25, 0.4645], ["Pd", "4e", 0, 0.25, 0.8479], ["Pd", "8g", 0.25, 0.0062, 0.25], ["Ga", "4a", 0, 0, 0]], "relaxed_in": "r²SCAN", "starting_structure": "a calculated one from the Alexandria database"}, "values": {"filled_shells": {"La 5d": {"electrons_per_atom": 1.8, "centre_eV": -2.82, "lower_mark_eV": -5.4, "upper_mark_eV": -0.5}, "La 4f": {"electrons_per_atom": 0.2, "centre_eV": -2.27, "lower_mark_eV": -4.3, "upper_mark_eV": -0.4}, "Pd 4d": {"electrons_per_atom": 9.3, "centre_eV": -3.29, "lower_mark_eV": -4.7, "upper_mark_eV": -1.9}, "Ga 4s": {"electrons_per_atom": 1.2, "centre_eV": -7.1, "lower_mark_eV": -8.3, "upper_mark_eV": -2.4}, "Ga 4p": {"electrons_per_atom": 2.2, "centre_eV": -2.92, "lower_mark_eV": -5.2, "upper_mark_eV": -0.4}}, "states_at_the_fermi_level_per_eV_per_atom": 0.42, "mean_states_per_eV_per_atom_in_ranges_from_the_fermi_level": {"−1.5 to 0 eV": 0.38, "−0.3 to 0 eV": 0.4, "0 to 0.3 eV": 0.43, "0 to 1.5 eV": 0.66}, "shares_at_the_fermi_level_percent": {"Ga 4p": 30, "Pd 4d": 24, "La 5d": 23, "La 4f": 3, "Ga 4s": 2, "the rest": 19}, "states_at_the_fermi_level_per_eV_per_atom_of_its_element": {"La 5d": 0.48, "La 4f": 0.066, "Pd 4d": 0.17, "Ga 4s": 0.034, "Ga 4p": 0.63}}, "ground_state": {"method": "r²SCAN", "program": "our DFT code", "energy_above_hull_meV_per_atom": 83, "magnetic_order": "none"}, "notes_on_the_results": {"notes": ["Within 1.5 eV of the Fermi level the density of states, per eV and atom and averaged over about 0.1 eV, is highest (0.87) at +1.45 eV. Within 1.5 eV of the Fermi level it is lowest (0.29) at −1.15 eV."]}, "run_times": {"this_property": ["Our DFT code, r²SCAN single point with density of states (10 atoms, 8×8×8 k-mesh, 14×14×14 k-mesh for the density of states): 80 s on 16 vCPUs (Intel Xeon)."]}}